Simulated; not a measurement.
{"material": "amorphous SiO₂/largely crystalline HfO₂ with an oxide layer of 75% Nb and 25% B", "family": "dipole layers between amorphous silica and largely crystalline hafnia", "design": {"dopant": "Nb", "codopant": "B", "share": 25}, "added_cations_1e14_per_cm2": {"B": 1.81, "Nb": 5.44}, "method": "Learned potentials made this structure. NEP89 quenched the two films, and PET-MAD relaxed them, and then, with every mass set to 25 u, melted the middle of the stack at 5000 K, held it at 3200 K for 4.5 ps, cooled it to 1400 K in 9 ps and then to 100 K, and relaxed it. r²SCAN at 500 eV (PAW, Γ point, dipole correction) then relaxed it for up to 12 steps, towards 0.12 eV/Å. Atoms tagged 0 stayed where the potentials put them, and those tagged 2 moved as one body. The undoped stacks' and crystalline oxides' values were calculated beforehand in the DFT code, with the same PAW files. A threshold shift is the vacuum step of a blank, which is the same stack with a layer of HfO₂, less this stack's.", "check_against_measurements": "This method missed its check: for six elements, differences between mean shifts were 0.32 V off, where 0.25 was allowed and predicting no change gives 0.44. That supports a large change's direction, and not its size. The other quantities are unchecked. No measured shift was compared for B. No measured shift was compared for Nb.", "limits": "There is no silicon channel, gate metal or fixed charge, and the layer was put at the interface by hand. The potentials have no explicit long-range electrostatics. PET-MAD's energies favour large dipoles more than r²SCAN's do, so it probably exaggerates differences between layers. The slab's free faces can set its gap. The melt's height is fixed by an assumed volume for each oxide, which the added thickness mostly repeats.", "note": "This is one small glass. Its step scatters from glass to glass by 0.6 to 1.2 V, depending on the layer, so only the mean of many is a prediction. A state's shares are as the DFT code divides it among the atoms, and another division would give other shares.", "zero_of_the_shifts": "The blank only adds HfO₂ to HfO₂, which should shift nothing, yet its vacuum step lies 0.26 ± 0.05 V from that of the stack with no layer, for an unknown cause. So the zero of these shifts is unsure by about that much, and those from the blank were mostly more negative than the measured ones. This layer's mean shift is negative from the blank and positive from the stack with no layer, so the calculation doesn't show which way it moves a threshold.", "threshold_shift_of_all_cells_V": {"mean": -0.247, "standard_error": 0.063, "cells": 122, "mean_from_the_stack_with_no_layer": 0.011}, "r2SCAN": {"vacuum_step_hafnia_less_silica_eV": -2.354, "slab_gap_eV": 2.515, "highest_filled_state_shares": {"O": 0.95, "Si": 0.02, "Hf": 0.02, "Nb": 0.0, "B": 0.0}, "lowest_empty_state_shares": {"O": 0.31, "Si": 0.0, "Hf": 0.04, "Nb": 0.65, "B": 0.0}, "threshold_shift_V": 0.496, "largest_force_left_eV_per_angstrom": 1.451, "dopants": {"B": {"effective_coordination_number": 3.37, "oxygen_bond_angstrom": 1.422, "share_of_its_oxygens_on_Si": 0.0, "share_of_its_oxygens_on_Hf": 0.83}, "Nb": {"effective_coordination_number": 4.12, "oxygen_bond_angstrom": 1.892, "share_of_its_oxygens_on_Si": 0.22, "share_of_its_oxygens_on_Hf": 0.67}}, "Si_O_Si_bridges": 41, "oxygens_on_one_Si": 14, "O_O_bonds": 0}, "structure_from_the_learned_potentials": {"cell_angstrom": [10.5, 10.5, 30.0], "elements": "O O Si O Si O O O O O Si Si O O O O O O O Si O O Si O O O O O Si O O O O Si O Si O Si O O Si O O O Si O O O Si O Si Si Si Si Si O O O O O O O O O Si Si Si Si O Si O Si Hf O O O Hf Hf O O O O O O Hf Hf O O O O O O O O O O O O O O O Hf Hf O O Hf Hf O O Hf Hf O O O Hf O O Hf Hf Hf O Hf O O O O O Hf O O Hf Hf O Hf O O O O Hf Hf O O Hf Hf Nb O O O O O O Nb B O O O O Nb O O O O O O Nb O Nb O Nb B", "tags": "00010011011110000011101100110101000001010110010010111111110011111000000011221221212122212111122122222211211112222122112211212112221121111212111211111111111111111111111111", "positions_angstrom": [[3.497, 2.172, 6.531], [4.709, 10.22, 8.858], [0.591, 2.062, 8.893], [7.452, 2.562, 9.604], [2.102, 1.363, 6.541], [1.678, 7.81, 5.433], [0.754, 1.858, 10.455], [10.012, 6.83, 13.661], [9.574, 1.588, 8.549], [8.742, 0.384, 10.652], [6.058, 3.366, 9.498], [10.259, 0.916, 15.956], [5.734, 3.737, 14.478], [1.025, 2.388, 5.876], [9.637, 4.157, 6.624], [4.038, 8.484, 6.085], [7.383, 0.137, 8.5], [5.687, 0.768, 6.691], [4.937, 7.64, 11.033], [2.805, 4.921, 11.826], [10.255, 4.278, 13.082], [10.448, 8.305, 9.166], [4.262, 0.089, 10.41], [9.873, 6.13, 10.927], [1.365, 6.654, 7.814], [8.922, 6.267, 8.244], [8.325, 8.141, 10.359], [2.326, 7.745, 10.08], [2.509, 8.99, 6.191], [7.816, 9.576, 12.523], [2.26, 10.498, 5.666], [3.307, 1.396, 10.459], [4.19, 7.248, 8.462], [8.236, 1.189, 9.368], [9.948, 6.637, 5.898], [6.011, 10.142, 7.832], [7.526, 5.428, 6.204], [3.822, 7.032, 10.03], [5.747, 3.474, 6.606], [5.392, 9.33, 13.182], [4.978, 2.168, 7.145], [7.804, 4.781, 17.636], [8.97, 1.403, 16.824], [4.911, 2.234, 8.788], [9.001, 5.64, 6.753], [6.165, 6.748, 13.284], [5.216, 6.1, 6.566], [1.629, 1.094, 8.089], [10.485, 5.807, 12.481], [0.963, 3.523, 8.253], [5.1, 7.8, 12.69], [9.38, 7.095, 9.647], [6.408, 10.402, 12.552], [2.086, 1.9, 11.396], [10.226, 3.571, 14.574], [3.5, 5.501, 10.463], [8.703, 3.784, 15.061], [3.317, 9.619, 11.366], [6.573, 4.87, 8.659], [2.074, 9.091, 7.744], [6.568, 1.369, 13.233], [5.731, 0.296, 11.1], [10.402, 9.162, 11.737], [3.764, 7.293, 13.46], [8.839, 9.402, 11.282], [6.244, 4.941, 7.052], [4.938, 7.596, 7.094], [1.471, 7.997, 8.739], [6.199, 8.6, 7.366], [1.042, 6.544, 6.215], [1.518, 5.007, 5.931], [0.704, 3.779, 6.65], [0.828, 1.381, 19.273], [1.17, 5.299, 20.903], [6.327, 6.63, 22.752], [9.827, 4.107, 22.562], [6.279, 4.371, 20.307], [8.077, 5.514, 23.044], [8.072, 9.394, 24.498], [0.997, 10.336, 20.885], [6.327, 4.105, 22.56], [8.155, 4.903, 20.895], [2.826, 6.629, 22.753], [4.847, 8.279, 20.356], [4.576, 5.515, 23.044], [1.075, 0.267, 23.03], [8.08, 6.955, 24.564], [1.106, 2.697, 20.786], [9.826, 1.386, 22.744], [8.015, 8.114, 20.43], [9.748, 10.343, 18.967], [1.074, 1.041, 17.013], [4.228, 2.6, 20.744], [4.574, 9.394, 24.502], [4.576, 6.954, 24.567], [10.033, 9.88, 15.538], [6.324, 9.358, 22.548], [4.575, 4.141, 24.513], [9.827, 6.632, 22.742], [4.574, 1.699, 24.558], [9.827, 9.361, 22.546], [6.327, 8.104, 24.134], [4.428, 6.652, 19.047], [2.749, 5.355, 18.606], [2.826, 9.355, 22.547], [7.089, 3.742, 16.05], [9.961, 4.109, 20.393], [0.824, 4.205, 15.599], [10.377, 5.008, 18.684], [1.075, 5.515, 23.043], [9.827, 8.102, 24.129], [1.077, 4.141, 24.515], [1.076, 1.698, 24.56], [6.365, 5.683, 15.833], [2.826, 8.104, 24.135], [2.825, 1.382, 22.742], [6.422, 6.162, 19.33], [2.408, 4.15, 16.762], [9.826, 2.848, 24.142], [6.326, 2.847, 24.14], [4.631, 0.251, 20.78], [10.235, 7.928, 15.353], [8.075, 4.14, 24.516], [3.811, 10.221, 16.289], [2.824, 4.105, 22.559], [4.699, 1.498, 18.682], [0.815, 7.227, 16.84], [4.574, 0.266, 23.028], [1.071, 6.954, 24.564], [6.326, 1.382, 22.746], [2.71, 3.951, 20.32], [4.757, 5.764, 14.417], [8.076, 1.699, 24.562], [2.959, 9.373, 20.405], [8.021, 0.097, 20.936], [4.44, 5.312, 20.814], [3.441, 2.563, 16.169], [1.075, 9.393, 24.5], [8.033, 1.2, 18.548], [8.076, 0.268, 23.029], [6.775, 10.029, 18.779], [5.386, 7.416, 17.516], [1.016, 6.58, 18.663], [2.826, 2.848, 24.138], [9.671, 9.267, 20.497], [5.596, 3.559, 11.029], [0.055, 7.795, 19.969], [2.556, 0.163, 18.972], [1.602, 0.808, 12.556], [2.65, 7.778, 19.338], [5.215, 3.91, 18.504], [6.553, 9.232, 20.398], [4.518, 1.478, 20.084], [3.979, 4.63, 12.921], [9.49, 2.368, 19.414], [6.717, 2.455, 19.615], [6.536, 2.192, 17.3], [1.657, 9.45, 12.416], [10.47, 1.939, 14.694], [8.518, 7.493, 16.582], [1.608, 5.922, 12.273], [2.17, 2.852, 18.556], [3.508, 5.482, 15.946], [1.438, 8.797, 14.05], [5.307, 2.823, 12.832], [2.159, 3.477, 11.634], [7.121, 6.519, 17.351], [3.858, 1.908, 12.968], [3.158, 1.01, 17.178], [5.735, 2.603, 18.436]]}, "structure_after_r2SCAN": {"cell_angstrom": [10.5, 10.5, 30.0], "elements": "O O Si O Si O O O O O Si Si O O O O O O O Si O O Si O O O O O Si O O O O Si O Si O Si O O Si O O O Si O O O Si O Si Si Si Si Si O O O O O O O O O Si Si Si Si O Si O Si Hf O O O Hf Hf O O O O O O Hf Hf O O O O O O O O O O O O O O O Hf Hf O O Hf Hf O O Hf Hf O O O Hf O O Hf Hf Hf O Hf O O O O O Hf O O Hf Hf O Hf O O O O Hf Hf O O Hf Hf Nb O O O O O O Nb B O O O O Nb O O O O O O Nb O Nb O Nb B", "tags": "00010011011110000011101100110101000001010110010010111111110011111000000011221221212122212111122122222211211112222122112211212112221121111212111211111111111111111111111111", "positions_angstrom": [[3.497, 2.172, 6.531], [4.709, 10.22, 8.858], [0.591, 2.062, 8.893], [7.448, 2.564, 9.595], [2.102, 1.363, 6.541], [1.678, 7.81, 5.433], [0.777, 1.925, 10.458], [9.949, 7.028, 13.409], [9.574, 1.588, 8.549], [8.731, 0.421, 10.668], [6.064, 3.376, 9.474], [9.986, 1.202, 15.513], [6.012, 3.927, 14.316], [1.025, 2.388, 5.876], [9.637, 4.157, 6.624], [4.038, 8.484, 6.085], [7.383, 0.137, 8.5], [5.687, 0.768, 6.691], [4.965, 7.824, 10.929], [2.847, 5.018, 11.884], [10.165, 4.454, 12.813], [10.448, 8.305, 9.166], [4.288, 0.186, 10.383], [9.924, 6.183, 10.781], [1.365, 6.654, 7.814], [8.922, 6.267, 8.244], [8.314, 8.181, 10.334], [2.329, 7.793, 10.087], [2.509, 8.99, 6.191], [7.815, 9.605, 12.509], [2.26, 10.498, 5.666], [3.329, 1.492, 10.46], [4.19, 7.248, 8.462], [8.236, 1.189, 9.368], [9.948, 6.637, 5.898], [6.011, 10.142, 7.832], [7.526, 5.428, 6.204], [3.836, 7.106, 10.026], [5.747, 3.474, 6.606], [5.388, 9.483, 13.14], [4.978, 2.168, 7.145], [7.384, 4.884, 17.732], [8.669, 1.794, 16.314], [4.911, 2.234, 8.788], [9.001, 5.64, 6.753], [6.291, 6.954, 13.045], [5.216, 6.1, 6.566], [1.629, 1.094, 8.089], [10.498, 5.965, 12.307], [0.963, 3.523, 8.253], [5.129, 7.98, 12.569], [9.355, 7.145, 9.584], [6.453, 10.511, 12.518], [2.108, 2.003, 11.388], [10.388, 3.875, 14.318], [3.576, 5.593, 10.541], [9.148, 4.404, 15.226], [3.343, 9.717, 11.334], [6.573, 4.87, 8.659], [2.074, 9.091, 7.744], [6.68, 1.468, 13.196], [5.758, 0.425, 11.075], [10.411, 9.249, 11.694], [3.864, 7.375, 13.379], [8.838, 9.429, 11.264], [6.244, 4.941, 7.052], [4.938, 7.596, 7.094], [1.471, 7.997, 8.739], [6.199, 8.6, 7.366], [1.042, 6.544, 6.215], [1.518, 5.007, 5.931], [0.704, 3.779, 6.65], [0.595, 1.72, 18.702], [0.89, 5.672, 20.278], [6.058, 6.993, 22.117], [9.558, 4.47, 21.927], [6.082, 4.735, 19.637], [7.808, 5.878, 22.409], [7.804, 9.757, 23.863], [0.714, 10.741, 20.285], [6.058, 4.469, 21.925], [7.908, 5.304, 20.314], [2.558, 6.993, 22.119], [4.571, 8.576, 19.676], [4.308, 5.879, 22.409], [0.806, 0.63, 22.395], [7.811, 7.318, 23.929], [0.839, 3.087, 20.168], [9.557, 1.75, 22.109], [7.835, 8.43, 19.792], [9.504, 10.658, 18.336], [0.814, 1.316, 16.53], [3.895, 2.814, 20.188], [4.305, 9.758, 23.867], [4.308, 7.317, 23.932], [9.76, 10.174, 15.093], [6.055, 9.721, 21.914], [4.306, 4.504, 23.878], [9.558, 6.996, 22.107], [4.306, 2.062, 23.924], [9.558, 9.724, 21.912], [6.059, 8.468, 23.5], [4.179, 6.929, 18.181], [2.467, 5.614, 18.126], [2.558, 9.719, 21.913], [7.381, 3.945, 15.851], [9.682, 4.451, 19.76], [1.243, 4.418, 15.042], [10.084, 5.328, 18.065], [0.807, 5.878, 22.408], [9.558, 8.466, 23.494], [0.808, 4.504, 23.88], [0.807, 2.062, 23.926], [6.872, 5.938, 15.411], [2.558, 8.467, 23.5], [2.557, 1.745, 22.108], [6.088, 6.634, 18.874], [2.655, 4.374, 16.384], [9.558, 3.212, 23.507], [6.057, 3.211, 23.505], [4.358, 0.495, 20.191], [10.16, 8.21, 15.008], [7.806, 4.504, 23.882], [3.52, 10.336, 15.786], [2.556, 4.469, 21.924], [4.44, 1.736, 18.126], [0.86, 7.45, 16.319], [4.306, 0.629, 22.393], [0.803, 7.317, 23.929], [6.057, 1.745, 22.111], [2.51, 4.268, 19.762], [5.054, 5.942, 14.266], [7.807, 2.062, 23.928], [2.7, 9.601, 19.779], [7.766, 0.429, 20.279], [4.194, 5.627, 20.175], [3.47, 2.7, 15.696], [0.806, 9.757, 23.866], [7.734, 1.477, 18.115], [7.807, 0.632, 22.394], [6.476, 10.289, 18.2], [5.484, 7.746, 16.839], [0.789, 6.844, 18.161], [2.557, 3.211, 23.503], [9.442, 9.61, 19.876], [5.59, 3.602, 10.996], [-0.0, 8.21, 19.446], [2.313, 0.442, 18.429], [1.652, 0.907, 12.546], [2.498, 8.085, 18.564], [4.813, 4.139, 17.966], [6.271, 9.454, 19.783], [4.22, 1.72, 19.511], [4.008, 4.715, 12.999], [9.224, 2.664, 18.876], [6.393, 2.737, 19.132], [6.308, 2.444, 16.85], [1.674, 9.56, 12.335], [10.309, 2.245, 14.308], [8.637, 7.77, 16.516], [1.637, 6.034, 12.26], [2.015, 3.124, 17.975], [4.036, 5.8, 16.053], [1.444, 8.943, 13.984], [5.391, 2.887, 12.793], [2.198, 3.569, 11.673], [7.132, 6.823, 17.065], [3.95, 1.982, 12.999], [2.925, 1.184, 16.622], [5.424, 2.853, 17.911]]}, "run_times": ["melt and quench of 2 cells with the learned potential PET-MAD, 64 runs (170 atoms): 2,084 to 5,626 s each on 4 vCPUs (AMD EPYC, Intel Xeon).", "r²SCAN relaxation, 126 runs (170 atoms): 123 to 1,141 s each on 16 vCPUs (AMD EPYC, Intel Xeon).", "HSE06 single point, 4 runs (170 atoms): 560 to 1,243 s each on 16 vCPUs (Intel Xeon)."]}